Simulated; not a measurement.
{"formula": "Ca2AuIn8", "space_group": "P4/mmm", "property": "orbital make-up of the electronic states", "method": {"name": "r²SCAN, with Löwdin's projections of the states", "program": "our DFT code", "known_error": "In our tests on 61 crystals, our DFT code and VASP agreed within 0.05 eV on a centre and 1 point on a share nine times in ten, but another choice of orbitals often changes a share by 10 to 60% of itself, and typically moves a centre by 0.1 eV, or by 0.3 for an early metal's d and 0.7 for a metal's p."}, "notes": ["Our DFT code projects the states on free atoms' orbitals, made orthogonal by Löwdin's method, and our own script averages over energy, so counts and shares are approximate.", "A shell's centre is the mean energy of the middle 80% of its filled states, over all its element's atoms, and its marks are the means around their 10% and 90% points. Its count includes its share of the bonds, so a formally empty shell has one too.", "Energies are from the Fermi level, and states are counted down to −12 eV, or −17 for In 5s and In 5p. A shell may have gaps between its marks, so its centre is a mean and needn't be a level. Weight in a distant band can pull a mark far out, and the centre too.", "Densities of states are of both spins, and are converged to about 5%, except beside narrow peaks and in dips. Those at the Fermi level are averaged over about 0.1 eV, so beside a steep edge they take in its tail.", "The rest of the states lies in shells that aren't named, such as most elements' outer s, or in no orbital, as between the atoms. Most metals' empty p shells aren't projected on, so their neighbours' counts and shares take in part of that weight.", "The empty d shell of Ca is projected on for the shares, and not for the counts.", "The d shell of Ca is wide enough to take in part of the neighbours' states, so its weight at the Fermi level can be too high.", "These states are calculated without spin–orbit coupling, which would split Au 5d and In 5p."], "structure": {"cell": {"a": 4.772, "c": 12.163}, "sites": [["Ca", "2g", 0, 0, 0.3129], ["Au", "1a", 0, 0, 0], ["In", "2e", 0, 0.5, 0.5], ["In", "2h", 0.5, 0.5, 0.3069], ["In", "4i", 0, 0.5, 0.1304]], "relaxed_in": "r²SCAN", "starting_structure": "a calculated one from the Alexandria database"}, "values": {"filled_shells": {"Au 5d": {"electrons_per_atom": 9.5, "centre_eV": -5.5, "lower_mark_eV": -6.4, "upper_mark_eV": -4.2}, "In 5s": {"electrons_per_atom": 1.3, "centre_eV": -5.29, "lower_mark_eV": -8.3, "upper_mark_eV": -1.5}, "In 5p": {"electrons_per_atom": 2.1, "centre_eV": -3.06, "lower_mark_eV": -7.2, "upper_mark_eV": -0.6}}, "states_at_the_fermi_level_per_eV_per_atom": 0.41, "mean_states_per_eV_per_atom_in_ranges_from_the_fermi_level": {"−1.5 to 0 eV": 0.41, "−0.3 to 0 eV": 0.38, "0 to 0.3 eV": 0.41, "0 to 1.5 eV": 0.41}, "shares_at_the_fermi_level_percent": {"In 5p": 58, "In 5s": 18, "Ca 3d": 17, "Au 5d": 2, "the rest": 4}, "states_at_the_fermi_level_per_eV_per_atom_of_its_element": {"Ca 3d": 0.38, "Au 5d": 0.099, "In 5s": 0.1, "In 5p": 0.33}}, "ground_state": {"method": "r²SCAN", "program": "our DFT code", "energy_above_hull_meV_per_atom": 35, "magnetic_order": "none"}, "notes_on_the_results": {"notes": ["Within 1.5 eV of the Fermi level the density of states, per eV and atom and averaged over about 0.1 eV, is highest (0.52) at +1.00 eV. Within 1.5 eV of the Fermi level it is lowest (0.34) at +0.80 eV."]}, "run_times": {"this_property": ["Our DFT code, r²SCAN single point with density of states, 2 runs (11 atoms, 192 k-points, 1,176-point k-mesh for the density of states): 20 to 21 s each on 16 vCPUs (AMD EPYC).", "Of these, the runs added for the analysis of the shells (methods run: r²SCAN) used 5.6 vCPU-minutes.", "Of these, the runs added for the analysis of the Fermi level (methods run: r²SCAN) used 5.3 vCPU-minutes.", "A calculation may also rest on runs that weren't added for it."]}}